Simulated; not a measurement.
{"formula": "Ba2LuNbO6", "space_group": "Fm-3m", "property": "infrared spectrum", "method": {"name": "r²SCAN, from the harmonic vibrations at Γ and the Born charges", "program": "dft", "known_error": "In our tests of r²SCAN on 200 measured infrared and Raman lines of 41 crystals, half of the frequencies were within 1.6% and nine in ten within 7%, soft ones worst, but no intensity was compared with a measurement."}, "notes": ["By symmetry, the optical modes are A1g + Eg + 2T2g, seen in Raman spectra alone; 4T1u, seen in infrared spectra alone; and T1g + T2u, seen in neither.", "Only a few kinds of bond are examined in naming a mode's motion, so it may also stretch others.", "The lines are at their harmonic, transverse frequencies, and a negative one is imaginary. Stability away from Γ wasn't calculated. Intensities are areas, averaged over directions and for a mole of the formula as it's written. A relative one has the largest as 100, and is null where symmetry forbids the line. Only the main shares of the kinetic energy are given.", "The remaining notes are on the crystal's structure and ground state.", "In a wide-gap oxide of Ti, V, Nb, Ta, Mo or W, the gap in r²SCAN is typically 0 to 15% below the measured edge of absorption, by our tests."], "caution": "Some of these results are doubtful; see the notes after them.", "values": {"infrared_active_lines": 4, "strongest_line_cm-1": 521, "its_intensity_km_per_mol": 4607, "total_intensity_km_per_mol": 12821, "highest_polar_longitudinal_frequency_cm-1": 698, "lines": [{"frequency_cm-1": -28, "symmetry": "T1g", "relative_intensity": null, "raman_active": false, "kinetic_energy": "O 100%"}, {"frequency_cm-1": 101, "symmetry": "T2g", "relative_intensity": null, "raman_active": true, "kinetic_energy": "Ba 99%"}, {"frequency_cm-1": 102, "symmetry": "T1u", "relative_intensity": 38, "raman_active": false, "kinetic_energy": "Ba 54%, O 28%"}, {"frequency_cm-1": 166, "symmetry": "T1u", "relative_intensity": 89, "raman_active": false, "kinetic_energy": "Lu 52%, O 45%"}, {"frequency_cm-1": 198, "symmetry": "T2u", "relative_intensity": null, "raman_active": false, "kinetic_energy": "O 100%"}, {"frequency_cm-1": 293, "symmetry": "T1u", "relative_intensity": 52, "raman_active": false, "kinetic_energy": "Nb 76%"}, {"frequency_cm-1": 383, "symmetry": "T2g", "relative_intensity": null, "raman_active": true, "kinetic_energy": "O 99%"}, {"frequency_cm-1": 521, "symmetry": "T1u", "relative_intensity": 100, "raman_active": false, "kinetic_energy": "O 98%", "motion": "stretches Nb–O"}, {"frequency_cm-1": 552, "symmetry": "Eg", "relative_intensity": null, "raman_active": true, "kinetic_energy": "O 100%", "motion": "stretches Nb–O"}, {"frequency_cm-1": 805, "symmetry": "A1g", "relative_intensity": null, "raman_active": true, "kinetic_energy": "O 100%", "motion": "stretches Nb–O"}]}, "structure": {"cell": {"a": 8.386}, "sites": [["Ba", "8c", 0.25, 0.25, 0.25], ["Lu", "4a", 0, 0, 0], ["Nb", "4b", 0.5, 0.5, 0.5], ["O", "24e", 0.2619, 0, 0]], "relaxed_in": "r²SCAN", "starting_structure": "a calculated one from the Materials Project"}, "ground_state": {"method": "r²SCAN", "program": "dft", "energy_above_hull_meV_per_atom": 0, "magnetic_order": "none"}, "notes_on_the_results": {"notes": ["The second strongest line, at 166 cm⁻¹, is 89% as strong as the strongest, so a small error could make them change places.", "The Born charges, as means over directions and each element's atoms, are 2.74 for Ba, 4.74 for Lu, 6.86 for Nb and −2.85 for O. A line's dipole needn't follow from the mean Born charges, since their principal values run from −4.63 to −1.95 for O. A flat surface's strongest phonon polariton, at which the permittivity is −1, lies at 662 cm⁻¹.", "The lowest vibration at Γ, at 28i cm⁻¹, is too near zero to tell whether the crystal would distort."]}, "run_times": {"this_property": ["r²SCAN DFPT Γ-point phonons, permittivity and Born charges with their ground state (10 atoms, 4×4×4 k-mesh, further k-points of its own for the field's response): 60 s on 4 vCPUs (AMD EPYC)."]}}